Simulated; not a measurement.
{"formula": "Ca2ScPt3Si4", "space_group": "P-4m2", "property": "Bader charges", "method": {"name": "r²SCAN, with Bader's analysis of the density", "program": "our DFT code", "known_error": "In our tests on over 100 crystals, our DFT code's and VASP's mean charges of an element differed by 0.01 e in the median, and by about 0.3 e at most, in perchlorates, where our DFT code's match a calculation with all the electrons."}, "notes": ["Sites are numbered by element in the order of the structure's list, and are given only where an element's atoms differ by 0.05 e or more.", "A Bader charge is not an oxidation state: in a salt it's usually smaller, and in an alloy it also counts how the atoms share the space.", "Our own script averages the atoms' charges, and gives any maximum of the density on a bond between two like atoms of a non-metal or metalloid to those atoms.", "Electrons between the atoms, as in an electride, count as an atom's unless the density has a maximum there.", "The values leave out spin–orbit coupling."], "structure": {"cell": {"a": 4.154, "c": 10.629}, "sites": [["Ca", "2g", 0, 0.5, 0.2583], ["Sc", "1a", 0, 0, 0], ["Pt", "1b", 0.5, 0.5, 0], ["Pt", "2g", 0, 0.5, 0.6178], ["Si", "1c", 0.5, 0.5, 0.5], ["Si", "1d", 0, 0, 0.5], ["Si", "2g", 0, 0.5, 0.8462]], "relaxed_in": "r²SCAN", "starting_structure": "a calculated one from the Alexandria database"}, "values": {"mean_charges_e": {"Ca": 1.42, "Sc": 1.54, "Pt": -1.9, "Si": 0.33}, "charges_of_unlike_sites_e": {"Pt1": -1.51, "Pt2": -2.1, "Si1": 1.11, "Si2": 1.14, "Si3": -0.47}, "mean_basin_volumes_Å3": {"Ca": 13.2, "Sc": 10.9, "Pt": 27.0, "Si": 16.3}}, "ground_state": {"method": "r²SCAN", "program": "our DFT code", "energy_above_hull_meV_per_atom": 113, "magnetic_order": "none"}, "run_times": {"this_property": ["Our DFT code, r²SCAN single point with Bader charges (10 atoms, 486 k-points): 32 s on 4 vCPUs (Intel Xeon)."]}}